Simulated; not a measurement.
{"material": "amorphous SiO₂/largely crystalline HfO₂ with an oxide layer of 50% Ge and 50% Ti", "family": "dipole layers between amorphous silica and largely crystalline hafnia", "design": {"dopant": "Ge", "codopant": "Ti", "share": 50}, "added_cations_1e14_per_cm2": {"Ge": 3.63, "Ti": 3.63}, "method": "Learned potentials made this structure. NEP89 quenched the two films, and PET-MAD relaxed them, and then, with every mass set to 25 u, melted the middle of the stack at 5000 K, held it at 3200 K for 4.5 ps, cooled it to 1400 K in 9 ps and then to 100 K, and relaxed it. r²SCAN at 500 eV (PAW, Γ point, dipole correction) then relaxed it for up to 12 steps, towards 0.12 eV/Å. Atoms tagged 0 stayed where the potentials put them, and those tagged 2 moved as one body. The undoped stacks' and crystalline oxides' values were calculated beforehand in the DFT code, with the same PAW files. A threshold shift is the vacuum step of a blank, which is the same stack with a layer of HfO₂, less this stack's.", "check_against_measurements": "This method missed its check: for six elements, differences between mean shifts were 0.32 V off, where 0.25 was allowed and predicting no change gives 0.44. That supports a large change's direction, and not its size. The other quantities are unchecked. No measured shift was compared for Ge. Measured with Ti alone, in other stacks: about +0.25 V for 1 nm of its oxide (Maeng et al., Applied Physics Letters 96, 082905, 2010).", "limits": "There is no silicon channel, gate metal or fixed charge, and the layer was put at the interface by hand. The potentials have no explicit long-range electrostatics. PET-MAD's energies favour large dipoles more than r²SCAN's do, so it probably exaggerates differences between layers. The slab's free faces can set its gap. The melt's height is fixed by an assumed volume for each oxide, which the added thickness mostly repeats.", "note": "This is one small glass. Its step scatters from glass to glass by 0.6 to 1.2 V, depending on the layer, so only the mean of many is a prediction. A state's shares are as the DFT code divides it among the atoms, and another division would give other shares.", "zero_of_the_shifts": "The blank only adds HfO₂ to HfO₂, which should shift nothing, yet its vacuum step lies 0.26 ± 0.05 V from that of the stack with no layer, for an unknown cause. So the zero of these shifts is unsure by about that much, and those from the blank were mostly more negative than the measured ones. This layer's mean shift is negative from the blank and positive from the stack with no layer, so the calculation doesn't show which way it moves a threshold.", "threshold_shift_of_all_cells_V": {"mean": -0.12, "standard_error": 0.07, "cells": 124, "mean_from_the_stack_with_no_layer": 0.134}, "r2SCAN": {"vacuum_step_hafnia_less_silica_eV": -2.123, "slab_gap_eV": 3.371, "highest_filled_state_shares": {"O": 0.97, "Si": 0.03, "Hf": 0.0, "Ti": 0.0, "Ge": 0.0}, "lowest_empty_state_shares": {"O": 0.23, "Si": 0.0, "Hf": 0.03, "Ti": 0.74, "Ge": 0.0}, "threshold_shift_V": 1.125, "largest_force_left_eV_per_angstrom": 1.012, "dopants": {"Ge": {"effective_coordination_number": 3.96, "oxygen_bond_angstrom": 1.746, "share_of_its_oxygens_on_Si": 0.47, "share_of_its_oxygens_on_Hf": 0.4}, "Ti": {"effective_coordination_number": 4.27, "oxygen_bond_angstrom": 1.859, "share_of_its_oxygens_on_Si": 0.06, "share_of_its_oxygens_on_Hf": 0.81}}, "Si_O_Si_bridges": 43, "oxygens_on_one_Si": 10, "O_O_bonds": 0}, "structure_from_the_learned_potentials": {"cell_angstrom": [10.5, 10.5, 29.0], "elements": "O O Si Si Si Si O Si O O O Si O O O O O O O O Si Si Si Si O O O O O O O Si O O O O O O Si O Si O O O Si Si Si Si O O Si Si Si O O O Si O O O O O O Si Si Si O O O O O O Hf O O O Hf O Hf O O Hf Hf O Hf O O O O Hf O Hf Hf O O O O O O O O O O O O O O O O Hf O O Hf Hf O Hf O O O O Hf Hf Hf O Hf Hf Hf Hf O O O O O O Hf O O O O Hf Hf O O Hf O O O O Ti O O Ti O O O Ge O Ti O Ge O O O O O Ti Ge Ge", "tags": "010000111110011101010010010000100010011011011011111011111011000100110000112111222221222122211122112221212111111212222112121212211211222112112121111111111111111111111111", "positions_angstrom": [[1.488, 1.186, 6.868], [3.494, 1.628, 9.347], [5.208, 3.607, 6.212], [2.001, 6.512, 8.433], [0.108, 1.765, 7.563], [2.524, 10.424, 6.642], [8.922, 2.802, 11.338], [8.767, 1.176, 11.561], [3.986, 4.594, 12.228], [2.121, 0.792, 11.272], [2.934, 2.998, 15.965], [10.142, 4.735, 7.863], [2.964, 9.984, 8.161], [9.216, 8.635, 10.361], [4.104, 9.716, 10.351], [8.712, 7.808, 12.754], [0.076, 7.246, 5.069], [0.232, 3.291, 15.252], [6.92, 10.474, 6.081], [4.867, 0.85, 12.002], [5.449, 0.636, 6.415], [6.545, 5.991, 6.354], [4.639, 5.927, 11.539], [3.738, 6.014, 6.077], [5.057, 3.62, 7.829], [6.765, 3.894, 9.866], [7.717, 6.801, 5.598], [5.443, 2.107, 5.736], [2.614, 6.814, 5.245], [1.752, 9.341, 5.711], [1.996, 7.145, 9.884], [5.653, 4.68, 8.892], [9.348, 0.839, 7.054], [1.266, 7.563, 7.437], [6.751, 9.612, 10.801], [9.539, 5.99, 7.042], [3.376, 6.123, 7.662], [0.796, 8.088, 12.0], [8.318, 4.044, 10.389], [9.103, 8.836, 6.184], [3.486, 0.003, 11.677], [0.666, 1.747, 9.141], [10.342, 3.314, 7.082], [9.715, 10.398, 12.201], [7.489, 5.295, 15.328], [9.23, 7.217, 5.998], [2.424, 4.142, 12.06], [6.244, 10.458, 12.138], [4.72, 5.494, 9.95], [9.184, 4.247, 9.056], [2.041, 1.895, 10.042], [4.172, 0.146, 9.04], [1.921, 6.994, 11.495], [7.873, 5.145, 13.76], [8.527, 5.454, 11.164], [4.302, 7.968, 15.114], [9.788, 8.741, 11.887], [7.96, 9.428, 8.278], [2.094, 3.382, 10.663], [8.582, 0.708, 10.018], [6.523, 4.466, 5.786], [3.907, 4.44, 5.649], [3.986, 0.092, 5.895], [8.082, 9.677, 9.842], [1.427, 7.761, 5.82], [8.323, 10.082, 6.852], [6.063, 6.465, 12.092], [3.526, 7.101, 11.846], [5.176, 6.732, 5.887], [1.083, 5.178, 8.473], [6.45, 5.825, 8.005], [5.37, 0.556, 8.034], [3.913, 3.129, 20.021], [0.142, 9.571, 18.57], [7.558, 4.353, 22.109], [2.803, 8.243, 19.891], [7.567, 6.677, 19.708], [9.154, 8.305, 20.335], [7.559, 8.134, 23.488], [0.564, 6.888, 21.906], [4.059, 4.359, 22.118], [5.809, 5.47, 22.392], [4.057, 8.137, 23.494], [5.863, 0.372, 20.35], [5.809, 0.226, 22.4], [0.559, 4.358, 22.118], [9.308, 1.588, 23.881], [1.894, 2.966, 20.02], [2.308, 1.593, 23.888], [4.058, 2.889, 23.512], [5.809, 1.59, 23.878], [0.818, 8.137, 20.025], [9.756, 3.202, 16.96], [3.936, 1.499, 18.957], [2.309, 9.286, 23.925], [2.309, 4.038, 23.931], [1.507, 5.505, 12.025], [9.271, 0.6, 20.214], [9.305, 4.034, 23.93], [0.562, 9.612, 22.108], [4.051, 1.64, 21.925], [5.974, 3.115, 19.793], [2.307, 6.843, 23.872], [6.971, 9.955, 15.899], [7.557, 1.636, 21.923], [1.79, 8.693, 16.279], [7.091, 5.526, 18.238], [5.42, 8.218, 19.564], [1.446, 1.148, 17.633], [6.16, 3.913, 17.678], [10.065, 3.0, 19.045], [4.047, 6.888, 21.908], [7.333, 1.671, 19.825], [0.561, 8.136, 23.493], [5.811, 9.281, 23.92], [2.309, 0.231, 22.406], [7.559, 9.608, 22.102], [2.202, 0.121, 20.334], [2.437, 5.878, 15.518], [4.057, 9.613, 22.108], [3.761, 1.144, 16.879], [0.558, 2.888, 23.513], [4.124, 6.721, 19.616], [9.31, 6.838, 23.86], [0.78, 1.355, 19.544], [9.309, 5.469, 22.392], [2.308, 5.476, 22.397], [4.143, 9.907, 19.571], [1.101, 4.408, 17.619], [5.812, 4.035, 23.931], [5.686, 1.886, 16.852], [3.946, 9.826, 17.656], [5.807, 6.841, 23.859], [0.56, 1.64, 21.926], [7.559, 2.886, 23.509], [5.758, 5.731, 20.358], [9.206, 5.456, 20.282], [9.307, 9.279, 23.918], [2.53, 5.371, 20.302], [0.551, 10.232, 16.351], [9.31, 0.225, 22.401], [8.662, 4.636, 16.24], [7.557, 6.882, 21.904], [0.603, 4.72, 19.617], [1.418, 0.78, 14.91], [7.474, 0.168, 18.404], [7.424, 1.018, 12.473], [2.108, 3.057, 13.198], [7.36, 0.983, 16.764], [7.991, 8.09, 18.105], [9.545, 8.972, 15.884], [2.718, 4.71, 16.865], [4.203, 0.385, 15.124], [6.13, 4.534, 15.782], [3.52, 6.576, 17.623], [1.652, 2.498, 14.754], [7.784, 2.675, 17.949], [7.916, 8.422, 16.239], [4.113, 4.158, 18.215], [4.41, 9.452, 14.203], [9.267, 1.218, 16.47], [7.35, 6.903, 15.512], [5.937, 9.388, 13.318], [0.614, 6.638, 18.94], [3.173, 9.555, 12.936], [8.879, 9.494, 19.056], [2.989, 7.466, 16.151], [7.782, 6.311, 12.47]]}, "structure_after_r2SCAN": {"cell_angstrom": [10.5, 10.5, 29.0], "elements": "O O Si Si Si Si O Si O O O Si O O O O O O O O Si Si Si Si O O O O O O O Si O O O O O O Si O Si O O O Si Si Si Si O O Si Si Si O O O Si O O O O O O Si Si Si O O O O O O Hf O O O Hf O Hf O O Hf Hf O Hf O O O O Hf O Hf Hf O O O O O O O O O O O O O O O O Hf O O Hf Hf O Hf O O O O Hf Hf Hf O Hf Hf Hf Hf O O O O O O Hf O O O O Hf Hf O O Hf O O O O Ti O O Ti O O O Ge O Ti O Ge O O O O O Ti Ge Ge", "tags": "010000111110011101010010010000100010011011011011111011111011000100110000112111222221222122211122112221212111111212222112121212211211222112112121111111111111111111111111", "positions_angstrom": [[1.488, 1.186, 6.868], [3.49, 1.638, 9.355], [5.208, 3.607, 6.212], [2.001, 6.512, 8.433], [0.108, 1.765, 7.563], [2.524, 10.424, 6.642], [9.013, 2.871, 11.297], [8.836, 1.258, 11.5], [3.994, 4.731, 12.254], [2.159, 0.835, 11.32], [3.102, 3.844, 16.163], [10.142, 4.735, 7.863], [2.964, 9.984, 8.161], [9.284, 8.715, 10.323], [4.109, 9.751, 10.382], [8.746, 7.926, 12.703], [0.076, 7.246, 5.069], [0.288, 3.969, 15.552], [6.92, 10.474, 6.081], [4.947, 0.94, 11.941], [5.449, 0.636, 6.415], [6.545, 5.991, 6.354], [4.635, 6.034, 11.485], [3.738, 6.014, 6.077], [5.057, 3.62, 7.829], [6.775, 3.936, 9.892], [7.717, 6.801, 5.598], [5.443, 2.107, 5.736], [2.614, 6.814, 5.245], [1.752, 9.341, 5.711], [1.975, 7.188, 9.862], [5.653, 4.68, 8.892], [9.348, 0.839, 7.054], [1.266, 7.563, 7.437], [6.816, 9.67, 10.823], [9.539, 5.99, 7.042], [3.376, 6.123, 7.662], [0.846, 8.214, 11.984], [8.326, 4.113, 10.417], [9.103, 8.836, 6.184], [3.55, 0.085, 11.705], [0.694, 1.795, 9.152], [10.342, 3.314, 7.082], [9.776, 10.499, 12.148], [7.396, 5.921, 15.505], [9.23, 7.217, 5.998], [2.431, 4.271, 12.119], [6.333, 10.576, 12.122], [4.694, 5.497, 9.929], [9.178, 4.349, 9.083], [2.056, 1.929, 10.082], [4.172, 0.146, 9.04], [1.933, 7.096, 11.469], [7.592, 5.58, 13.94], [8.513, 5.449, 11.319], [4.455, 8.678, 15.514], [9.837, 8.843, 11.85], [7.96, 9.428, 8.278], [2.109, 3.381, 10.802], [8.609, 0.769, 9.968], [6.523, 4.466, 5.786], [3.907, 4.44, 5.649], [3.986, 0.092, 5.895], [8.118, 9.73, 9.825], [1.427, 7.761, 5.82], [8.323, 10.082, 6.852], [6.062, 6.637, 11.948], [3.534, 7.217, 11.793], [5.176, 6.732, 5.887], [1.083, 5.178, 8.473], [6.45, 5.825, 8.005], [5.37, 0.556, 8.034], [4.014, 3.722, 20.144], [0.222, 10.35, 18.848], [7.533, 5.383, 22.382], [2.721, 9.326, 20.059], [7.635, 7.531, 19.971], [9.188, 9.25, 20.648], [7.534, 9.164, 23.761], [0.538, 7.918, 22.18], [4.034, 5.389, 22.392], [5.784, 6.5, 22.666], [4.032, 9.167, 23.767], [5.687, 1.411, 20.591], [5.784, 1.256, 22.674], [0.534, 5.388, 22.392], [9.283, 2.618, 24.154], [1.989, 4.089, 20.265], [2.283, 2.623, 24.161], [4.033, 3.919, 23.785], [5.784, 2.62, 24.152], [0.804, 8.809, 20.229], [9.783, 3.758, 17.267], [3.919, 2.387, 18.797], [2.284, 10.315, 24.198], [2.284, 5.068, 24.205], [1.508, 5.62, 12.014], [9.283, 1.534, 20.475], [9.28, 5.064, 24.203], [0.536, 10.642, 22.382], [4.026, 2.67, 22.198], [6.033, 4.007, 19.986], [2.282, 7.873, 24.145], [6.972, 10.538, 16.247], [7.532, 2.666, 22.196], [1.776, 9.423, 16.519], [7.365, 6.248, 18.564], [5.282, 9.261, 19.701], [0.733, 2.269, 17.97], [6.345, 4.746, 17.9], [9.99, 4.05, 19.409], [4.022, 7.918, 22.181], [7.332, 2.492, 20.084], [0.536, 9.165, 23.766], [5.786, 10.311, 24.193], [2.284, 1.261, 22.679], [7.534, 10.638, 22.375], [2.309, 1.328, 20.577], [2.538, 6.671, 15.818], [4.032, 10.642, 22.382], [4.006, 1.882, 16.641], [0.533, 3.918, 23.786], [4.091, 7.718, 19.928], [9.285, 7.868, 24.134], [0.739, 2.478, 19.983], [9.284, 6.499, 22.666], [2.283, 6.505, 22.67], [4.056, 10.863, 19.624], [1.232, 5.216, 17.85], [5.787, 5.065, 24.204], [5.859, 2.708, 16.838], [3.801, 10.707, 17.678], [5.782, 7.871, 24.132], [0.535, 2.67, 22.199], [7.534, 3.916, 23.782], [5.781, 6.778, 20.59], [9.263, 6.474, 20.594], [9.282, 10.309, 24.191], [2.261, 6.729, 20.597], [0.601, 10.97, 16.787], [9.285, 1.255, 22.675], [8.334, 4.902, 16.398], [7.532, 7.912, 22.178], [0.611, 5.718, 19.755], [1.821, 1.566, 15.553], [7.433, 0.897, 18.738], [7.497, 1.152, 12.412], [2.071, 3.396, 13.436], [7.383, 1.635, 16.99], [8.06, 8.897, 18.407], [9.601, 9.798, 16.234], [2.875, 5.519, 17.164], [4.535, 1.013, 14.983], [5.935, 5.618, 16.138], [3.514, 7.451, 17.962], [1.757, 3.246, 15.102], [7.849, 3.303, 18.286], [8.029, 9.066, 16.528], [4.232, 5.072, 18.54], [4.588, 9.921, 14.304], [9.174, 1.895, 16.566], [7.83, 7.482, 15.714], [6.075, 9.611, 13.408], [0.422, 7.545, 18.906], [3.305, 9.776, 13.083], [8.942, 10.368, 19.32], [3.041, 8.264, 16.446], [7.736, 6.481, 12.467]]}, "run_times": ["melt and quench of 2 cells with the learned potential PET-MAD, 64 runs (168 atoms): 2,103 to 5,665 s each on 4 vCPUs (AMD EPYC, Intel Xeon).", "r²SCAN relaxation, 126 runs (168 atoms): 106 to 608 s each on 16 vCPUs (AMD EPYC, Intel Xeon).", "HSE06 single point, 4 runs (168 atoms): 455 to 755 s each on 16 vCPUs (AMD EPYC)."]}